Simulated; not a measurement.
{"formula": "CsYCr2O8", "space_group": "P-3m1", "property": "Bader charges", "method": {"name": "r²SCAN, with Bader's analysis of the density", "program": "our DFT code", "known_error": "In our tests on over 100 crystals, our DFT code's and VASP's mean charges of an element differed by 0.01 e in the median, and by about 0.3 e at most, in perchlorates, where our DFT code's match a calculation with all the electrons."}, "notes": ["Sites are numbered by element in the order of the structure's list, and are given only where an element's atoms differ by 0.05 e or more.", "A Bader charge is not an oxidation state: in a salt it's usually smaller, and in an alloy it also counts how the atoms share the space.", "Our own script averages the atoms' charges, and gives any maximum of the density on a bond between two like atoms of a non-metal or metalloid to those atoms.", "The remaining notes are on the crystal's structure and ground state.", "In a chromate or an alkali metal's vanadate, the gap in r²SCAN can be too wide, as four were by 15 to 23% in our tests."], "values": {"mean_charges_e": {"Cs": 0.93, "Y": 2.34, "Cr": 2.22, "O": -0.96}, "charges_of_unlike_sites_e": {"O1": -0.8, "O2": -1.02}, "mean_basin_volumes_Å3": {"Cs": 35.9, "Y": 12.8, "Cr": 7.4, "O": 18.9}}, "structure": {"cell": {"a": 5.756, "c": 8.248}, "sites": [["Cs", "1a", 0, 0, 0], ["Y", "1b", 0, 0, 0.5], ["Cr", "2d", "1/3", "2/3", 0.2674], ["O", "2d", "1/3", "2/3", 0.0738], ["O", "6i", 0.1767, 0.8233, 0.3326]], "relaxed_in": "r²SCAN", "starting_structure": "a calculated one from the Alexandria database"}, "ground_state": {"method": "r²SCAN", "program": "our DFT code", "energy_above_hull_meV_per_atom": 0, "magnetic_order": "none"}, "notes_on_the_results": {"notes": ["The basins leave out 9% of the cell, where the density is under 0.001 electrons per bohr³."]}, "run_times": {"this_property": ["Our DFT code, r²SCAN single point with Bader charges (12 atoms, 240 k-points): 12 s on 4 vCPUs (AMD EPYC)."]}}